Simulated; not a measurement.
{"fragment": "CH3N(CH3)CH2CH2", "formula": "C4H10N", "face": "Ni₂Al₃(10-11)", "about": "Part of a network of reactions for the thermal atomic layer deposition of Ni2Al3 on itself. The slab was cut from the crystal at rev-vdW-DF2's lattice (a = 4.023, c = 4.895 Å), and is 8.5 Å thick, with its lowest 56% of atoms held and Al outermost. In rev-vdW-DF2 it had the lowest surface energy of 27 endings of 9 low-index faces that aren't polar, each in its smallest cell, at chemical potentials midway between those of the film's equilibria with its two neighbouring solids. In rev-vdW-DF2's tests of this slab with Cl, CO and an adatom, a finer k-mesh than the energies' moved an energy of adsorption by up to 0.01 eV (0.9%), a wider cell (where the site was the same) by 0.01 eV (0.9%), and more held layers by 0.04 eV (2.9%), where the percentages are of those energies' mean size.", "method": "Plane-wave PAW DFT. rev-vdW-DF2 made the structures and vibrations, from starts that learned potentials proposed, and r²SCAN+rVV10, optB88-vdW and RPBE are single points on those structures. optB88-vdW is close kin to rev-vdW-DF2, so their agreement shows little, and RPBE has no dispersion, so it binds large fragments too weakly. A star marks what is adsorbed. Each fragment is alone in its cell on a clean face, where a film that grows is crowded and rough. Energies are electronic, with no zero-point energy unless they say so. The slab is Al60Ni30, with its lowest 50 atoms held, in a cell of 1.21 nm² by 25 Å, with a dipole correction. Its k-mesh is 2×2 shifted for structures and 3×3 for energies, which are extrapolated from a Gaussian smearing of 0.2 eV. Each energy had a search for lower electronic states. rev-vdW-DF2's also tested for a magnet, and the other methods have spin only where it found one. Free molecules and solids were relaxed in rev-vdW-DF2 too, in cells and meshes of their own, and each method has one cutoff for them and the slab. Atoms count as bonded within 1.22 times the sum of their covalent radii plus 0.1 Å, and hollows of different stacking aren't told apart. Wavenumbers are with the slab held still, so by the reduced mass the stretch of a bond to one of its atoms is too low, by up to about half where that atom is much the lighter.", "search": "The learned potential PET-MAD relaxed 112 starts, which were made by docking it at random sites. It then tried 96 changes to the lowest. Another learned potential relaxed 144 more starts. DFT relaxed 3 of the proposed structures.", "known_errors": ["Against 9 binding energies of H, O and small molecules on Ru, Rh and Ir, derived from measurements, the mean absolute error was 0.33 eV (29% of the mean size) in rev-vdW-DF2, 0.49 (43%) in r²SCAN+rVV10, 0.33 (29%) in optB88-vdW and 0.29 (25%) in RPBE. In rev-vdW-DF2, all of them were too strong. RPBE's error is mostly that of NH₃ and two alkanes, which it binds too weakly or not at all. In rev-vdW-DF2, 7 differences between them of over 0.2 eV (0.61 on average) were 25% off, and 100% had the right sign. So rev-vdW-DF2 missed our pass mark (0.2 eV and 25%, with differences under 50% off and 85% right in sign). Trends between faces are barely tested. No measured case had a halogen, a precursor or a large ligand, or was on Mo or a compound.", "A random 75 early fragments were searched again, about three times as hard and from another seed. In rev-vdW-DF2 that found a state over 0.1 eV lower (3% of a mean formation energy) in 6 of them, by at most 0.8 eV. The larger ones among them had had about 50 to 65 starts on PET-MAD, where later ones have 112."], "first_starts_that_became_something_else_on_PET-MAD": {"CH3N(CH3)CHCH2* + H*": 1, "N(CH3)2* + C2H4*": 1}, "formation_energy_eV": {"reaction": "4 CH4(g) + NH3(g) → CH3N(CH3)CH2CH2* + 4.5 H2(g)", "rev-vdW-DF2": 1.83, "r²SCAN+rVV10": 2.15, "optB88-vdW": 1.73, "RPBE": 3.56, "range": "1.83 eV, 79% of their mean size (0.42 eV without RPBE)", "signs": "agree"}, "in_rev-vdW-DF2": {"bonded": "C to 1 Al; N to 1 Al", "bonds_to_the_slab_Å": {"C1–Al(s)": [2.03], "N7–Al(s)": [2.16]}, "own_bonds_Å": {"C1–C4": 1.52, "C4–N7": 1.51, "N7–C8": 1.49, "N7–C12": 1.49}, "bader_charge_e": -0.87, "bader_charges_e": {"C1": -0.61, "C4": 0.27, "N7": -1.11, "C8": 0.28, "C12": 0.27}, "work_function_eV": {"clean": 3.87, "with_it": 3.17}, "largest_move_of_a_slab_atom_Å": 0.35, "poses_and_their_eV_above_it_on_the_structures_mesh": [["C to 1 Al; N to 1 Al", 0.0], ["C to 1 Al; N to 1 Al", 0.28]], "structure_Å": "C1 0.00 0.00 2.25; H2 0.32 -0.98 2.64; H3 0.73 0.72 2.66; C4 -1.36 0.39 2.79; H5 -1.38 0.42 3.90; H6 -1.63 1.40 2.44; N7 -2.50 -0.51 2.38; C8 -3.75 0.06 2.94; H9 -3.65 0.15 4.03; H10 -4.60 -0.59 2.69; H11 -3.93 1.06 2.50; C12 -2.30 -1.85 3.00; H13 -3.16 -2.48 2.77; H14 -1.40 -2.32 2.60; H15 -2.21 -1.73 4.09; Al(s) 0.19 0.08 0.23; Al(s) -2.66 -0.69 0.23"}, "run_times": ["a search for a fragment's poses with the learned potential PET-MAD (105 atoms): 819 s on 16 vCPUs (Intel Xeon).", "relaxations with a learned potential, and not DFT (105 atoms): 29 s on one shared H100.", "rev-vdW-DF2 relaxation of a slab, 4 runs (90 to 105 atoms): 31 to 170 s each on 16 vCPUs (AMD EPYC).", "rev-vdW-DF2 single point on a slab, with a search for lower electronic states, 3 runs (90 to 105 atoms): 43 to 650 s each on 16 vCPUs (AMD EPYC, Intel Xeon).", "r²SCAN+rVV10 single point on a slab, with a search for lower electronic states, 2 runs (90 to 105 atoms): 135 to 306 s each on 16 vCPUs (AMD EPYC, Intel Xeon).", "optB88-vdW single point on a slab, with a search for lower electronic states, 2 runs (90 to 105 atoms): 32 to 134 s each on 16 vCPUs (AMD EPYC, Intel Xeon).", "RPBE single point on a slab, with a search for lower electronic states, 2 runs (90 to 105 atoms): 42 to 48 s each on 16 vCPUs (AMD EPYC).", "rev-vdW-DF2 force constants of an adsorbate by finite differences in the DFT code, 3 runs (105 atoms): 447 to 766 s each on 16 vCPUs (AMD EPYC, Intel Xeon)."]}